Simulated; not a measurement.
{"formula": "CrTi2S6", "space_group": "C2/m", "property": "surface energy and work function", "of": {"face": "(1 0 -1)", "termination": "S, with S at 1.18 Å, Ti at 1.69 Å and S at 2.29 Å beneath it as cut"}, "method": {"name": "r²SCAN+rVV10 on a slab", "program": "dft", "known_error": "In our r²SCAN tests on four faces of Fe and Ni, work functions were 0.25 to 1.0 eV too low, and Fe's mean surface energy matched measurement; other magnets' are untested."}, "notes": ["The slab was started in the crystal's magnetic order, and no other was tried at the face.", "The surface stress is rough: in our test on one face of a metal, it went from 0.8 to 1.9 N/m with the mesh and the thickness.", "Layers, chains or molecules can stay where the learned potential left them, with forces under the limit, so the outer atoms' moves are unsure.", "The moments are sizes, for each element's outermost atoms, however deep those lie. Each is within a sphere whose radius is about 0.4 of its atom's shortest bond, so a change in that bond at the face changes the value by that alone.", "The cut isn't flat, but goes round some atoms.", "The cut breaks 4.0 Ti–S (2.46 Å) bonds per nm², for the two new faces together.", "The slab is bare and stoichiometric. A learned potential (PET-OMat) chose its cut and starting positions, from which r²SCAN+rVV10 relaxed it. A reconstruction may have been missed, and no other thickness was tried.", "The remaining notes are on the crystal's structure and ground state.", "Without a U, r²SCAN+rVV10 can turn an insulating sulfide or selenide with moments into a metal, as r²SCAN did GaV₄S₈ in our tests, though most such metals had no gap in HSE06 either.", "r²SCAN+rVV10 can give a metal moments that are too large, or that the real one lacks, and can choose the wrong order."], "caution": "Some of these results are doubtful; see the notes after them.", "structure": {"cell": {"a": 15.277, "b": 3.379, "c": 7.028, "beta": 108}, "sites": [["Cr", "2a", 0, 0, 0], ["Ti", "4i", 0.338, 0, 0.6728], ["S", "4i", 0.1628, 0, 0.0844], ["S", "4i", 0.169, 0, 0.5775], ["S", "4i", 0.5, 0, 0.7615]], "relaxed_in": "r²SCAN+rVV10", "starting_structure": "a calculated one from the Alexandria database", "slab": {"atoms": 54, "thickness_A": 10.4, "surface_cell": {"a": 6.76, "b": 14.71, "gamma": 90.0}}}, "values": {"surface_energy_J_per_m2": 0.29, "work_function_eV": 5.76, "tensile_surface_stress_averaged_over_directions_N_per_m": -0.3, "outer_atoms_move_out_from_slab_middle_A": {"S": {"least": -2.03, "greatest": -0.47}}, "moment_within_spheres_of_topmost_atoms_μB": {"Cr": 2.52}, "their_moment_within_spheres_in_the_crystal_μB": {"Cr": 2.45}}, "ground_state": {"method": "r²SCAN+rVV10", "program": "dft", "energy_above_hull_meV_per_atom": 63, "magnetic_order": "ferromagnetic", "kind_of_order_is_decided_in_this_method": false}, "notes_on_the_results": {"notes": ["Relaxing forms new S–S bonds of 2.13 Å, and doubles the face's cell.", "It moves S atoms by up to 2.3 Å, so the values are of a face that has rearranged, and may no longer end as it was cut.", "Another cut of this face gives 0.4 J/m², as the mean of its two sides.", "The remaining notes are on the crystal's structure and ground state.", "The magnetic order is undecided, since the lowest states are too close to rank with confidence."]}, "run_times": {"this_property": ["The learned potential PET-OMat, first guess at the structure, which DFT may not use (9 atoms): 8 s on 4 vCPUs (AMD EPYC).", "The learned potential PET-OMat, screening and relaxations of candidate slabs, 3 runs (at most 96 atoms): from 1.9 min (1 face) to 3.2 min (16 faces) on 16 vCPUs (Intel Xeon), summing to 7.1 min.", "r²SCAN+rVV10 relaxation in a fixed cell, 5 runs (spin-polarised, cell with vacuum): from 22 s (18 atoms, 55 k-points, 4 steps) to 8.0 min (54 atoms, 18 k-points, 8 steps) on 16 vCPUs, summing to 18 min.", "r²SCAN+rVV10 single point, 10 runs (spin-polarised): from 58 s (18 atoms, 112 k-points, cell with vacuum) to 5.7 min (54 atoms, 32 k-points, cell with vacuum) on 16 vCPUs (Intel Xeon), summing to 22 min.", "Together these used 13 vCPU-hours.", "These runs were for 5 cuts of its faces together."]}}